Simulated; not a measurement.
{"formula": "Tl2Np2O7", "space_group": "C2/m", "property": "Bader charges", "method": {"name": "r²SCAN+U (U = 1 eV on Np), with Bader's analysis of the density", "program": "our DFT code", "known_error": "In our tests on over 100 crystals, our DFT code's and VASP's mean charges of an element differed by 0.01 e in the median, and by about 0.3 e at most, in perchlorates, where our DFT code's match a calculation with all the electrons."}, "notes": ["Sites are numbered by element in the order of the structure's list, and are given only where an element's atoms differ by 0.05 e or more.", "A Bader charge is not an oxidation state: in a salt it's usually smaller, and in an alloy it also counts how the atoms share the space.", "Our own script averages the atoms' charges, and gives any maximum of the density on a bond between two like atoms of a non-metal or metalloid to those atoms.", "The values leave out spin–orbit coupling.", "The remaining notes are on the crystal's structure and ground state.", "The ground state's moments on neptunium are the spins alone, without the orbital moments that spin–orbit coupling brings. The real moments on neptunium, and their order, may be quite different, or they may vanish.", "With spin–orbit coupling a gap in r²SCAN+U is usually too narrow, so it needn't be nearer the real one than the gap without.", "r²SCAN+U can choose the wrong magnetic order, or give one to a crystal that really has none."], "values": {"mean_charges_e": {"Tl": 0.83, "Np": 2.85, "O": -1.05}, "charges_of_unlike_sites_e": {"O1": -1.13, "O2": -0.95, "O3": -0.99, "O4": -1.17}, "mean_basin_volumes_Å3": {"Tl": 28.9, "Np": 14.7, "O": 15.4}}, "structure": {"cell": {"a": 14.175, "b": 4.359, "c": 6.78, "beta": 111.61}, "sites": [["Tl", "4i", 0.3891, 0, 0.5568], ["Np", "4i", 0.1492, 0, 0.9964], ["O", "2a", 0, 0, 0], ["O", "4i", 0.1006, 0, 0.7071], ["O", "4i", 0.2008, 0, 0.2903], ["O", "4i", 0.3097, 0, 0.0039]], "relaxed_in": "r²SCAN+U (U = 1 eV on Np)", "starting_structure": "a calculated one, made by putting other elements into a structure from the Materials Project or the Crystallography Open Database and relaxing it with the learned potential PET-OMat"}, "ground_state": {"method": "r²SCAN+U", "program": "our DFT code", "energy_above_hull_meV_per_atom": 28, "magnetic_order": "antiferromagnetic"}, "notes_on_the_results": {"notes": ["The remaining notes are on the crystal's structure and ground state.", "The crystal lies 28 meV per atom above another structure of this formula, one built by analogy with a form of K₂Np₂O₇, in space group Imma."]}, "run_times": {"this_property": ["Our DFT code, r²SCAN+U single point with Bader charges (11 atoms, 225 k-points, spin-polarised): 68 s on 16 vCPUs (Intel Xeon)."]}}